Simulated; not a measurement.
{"material": "amorphous Al₂SiO₅", "nominal_atomic_percent": {"Al": 25.0, "O": 62.5, "Si": 12.5}, "how_its_cells_were_made": "The learned potential PET-MAD-S 1.6 cooled 6 melts of about 96 atoms (starting temperature 3400 to 4400 K) at 76 to 96 K/ps, with its pressure corrected to DFT's, to 45% of their starting temperature, and then to 300 K in a few ps. VASP, in r²SCAN+rVV10 without spin, then relaxed each glass's atoms and volume at 0 K. Springs kept the hot anions from pairing. So fast a quench leaves more disorder than a real glass has, and the composition may really crystallise or unmix.", "cell": "Number 3 of 6. One cell's values scatter about the glass's.", "atoms_in_the_cell": {"Al": 24, "O": 60, "Si": 12}, "structure": {"method": "A learned potential's quench, last relaxed in r²SCAN+rVV10 by our DFT code.", "cubic_cell_side_angstrom": 10.324, "positions_angstrom": {"Al": [[9.76, 6.67, 5.12], [6.81, 0.69, 6.46], [9.35, 4.5, 10.18], [8.78, 7.29, 9.67], [6.78, 9.3, 9.06], [1.43, 3.61, 9.45], [0.64, 9.17, 3.17], [3.71, 9.23, 8.3], [7.8, 2.49, 1.83], [7.1, 5.93, 4.93], [5.81, 3.77, 6.58], [2.61, 7.06, 6.22], [9.0, 4.07, 6.83], [1.91, 0.63, 10.07], [4.56, 9.12, 0.58], [6.66, 6.12, 8.54], [4.4, 2.97, 2.07], [6.27, 2.74, 4.08], [9.37, 1.6, 4.39], [2.66, 4.84, 1.25], [0.75, 3.81, 5.29], [0.86, 6.04, 7.88], [4.06, 5.09, 8.46], [3.43, 1.97, 7.69]], "O": [[5.3, 5.72, 9.7], [6.16, 2.93, 2.22], [0.37, 7.52, 3.76], [4.18, 2.08, 0.54], [1.78, 6.03, 2.06], [7.47, 0.8, 8.15], [2.31, 8.81, 2.92], [3.92, 8.2, 6.69], [7.41, 7.7, 8.51], [0.26, 10.16, 9.66], [0.59, 3.47, 0.73], [2.92, 4.49, 9.83], [6.04, 2.08, 5.8], [2.56, 3.31, 2.2], [4.26, 3.5, 7.58], [2.66, 0.78, 3.77], [7.43, 3.38, 7.42], [8.24, 0.47, 5.49], [8.34, 9.09, 10.15], [8.25, 6.0, 3.54], [8.63, 1.26, 0.85], [8.75, 8.12, 5.34], [2.81, 6.54, 4.59], [4.46, 2.5, 3.87], [5.64, 5.44, 7.31], [2.71, 6.04, 7.71], [9.6, 2.85, 5.64], [6.69, 6.19, 1.52], [6.48, 2.55, 9.73], [9.83, 9.71, 7.18], [5.99, 7.23, 5.14], [3.1, 9.7, 10.01], [0.47, 5.1, 9.32], [6.3, 4.35, 4.91], [4.53, 9.35, 4.47], [7.91, 2.09, 3.55], [9.2, 6.47, 0.92], [9.15, 2.97, 9.1], [2.01, 2.02, 8.84], [4.47, 10.09, 2.04], [3.42, 1.15, 6.19], [5.11, 8.56, 9.14], [6.08, 9.48, 6.64], [8.52, 5.6, 6.04], [2.28, 3.15, 5.15], [4.45, 7.47, 1.19], [8.21, 5.51, 9.16], [10.31, 10.23, 4.51], [6.02, 0.04, 0.09], [9.9, 9.46, 1.87], [4.57, 0.91, 8.51], [0.21, 2.44, 3.27], [4.39, 4.86, 1.69], [8.43, 4.16, 1.42], [1.41, 1.09, 1.3], [1.98, 9.27, 7.86], [0.52, 5.26, 4.34], [0.43, 4.49, 6.97], [0.04, 7.61, 8.81], [0.8, 7.06, 6.38]], "Si": [[9.29, 9.56, 5.66], [8.18, 5.75, 1.96], [5.2, 8.51, 5.66], [3.21, 1.9, 4.78], [1.14, 2.5, 1.97], [5.29, 1.41, 9.94], [9.33, 10.16, 0.58], [0.46, 9.12, 8.31], [3.53, 9.79, 3.27], [1.55, 6.37, 3.59], [7.72, 2.35, 8.7], [5.2, 6.1, 0.99]]}}, "density": {"method": "The volume that VASP's r²SCAN+rVV10 gave after the learned potential's quench.", "known_error": "It was 4% from the measured density (root mean square) in 45 oxide glasses and dense films.", "g_per_cm3": 2.93}, "thermal_conductivity": {"method": "Calculated by the harmonic theory of Allen and Feldman, in r²SCAN+rVV10 without spin, by our plane-wave PAW DFT code. That relaxed the cell's atoms again at its volume, to 0.003 eV/Å, and found its force constants by perturbation theory, at 500 eV and Γ. They were interpolated to 4×4×4 wavevectors, with the long-ranged forces of the Born charges. A mode's diffusivity sums its couplings to the others by the heat flux, and we gave that sum's delta function a Gaussian's standard deviation of 1.6 meV, which is four spacings of the lower half of the modes. The modes have Bose–Einstein statistics, and the structure is frozen at every temperature. Anharmonicity, the long free paths of sound waves, any electrons' heat and a film's interfaces are left out.", "known_error": "It usually reads low, and it failed its check on films. For about 55 bulk oxide glasses at room temperature, it gave a median 0.8 of the measured value, and 0.65 to 1.1 for eight in ten. About a quarter of those were measured as diffusivities, which we multiplied by our own heat capacities. For 19 oxide and nitride films the median was 0.8 too, but that range was 0.5 to 1.6, and it predicted the changes between one laboratory's films no better than assuming none. In–Zn and In–Ga–Zn oxides read 0.45 to 0.75, and no oxide of Hf or Zr could be checked. Other temperatures are nearly unchecked, and the cold values can be much lower still, as Si₃N₄'s was at 100 K.", "cautions": ["Some of these results are doubtful; see the notes after them."], "at_300_k_w_per_m_k": 1.3, "along_x_y_and_z_at_300_k_w_per_m_k": [1.35, 1.17, 1.37], "by_temperature_w_per_m_k": {"100 K": 0.528, "150 K": 0.808, "200 K": 1.02, "250 K": 1.18, "300 K": 1.3, "400 K": 1.45, "500 K": 1.55, "600 K": 1.6}, "notes_on_the_results": {"cautions": ["In this cell, some interpolated modes away from Γ are imaginary, and are left out."]}}, "dielectric_response": {"method": "Perturbation theory in r²SCAN+rVV10 by our DFT code, on a shifted 2×2×2 mesh, with the ions' part from the harmonic modes at Γ. One soft mode can dominate that part in a cell.", "known_error": "These weren't themselves checked against measurements. In 356 oxide cells both constants were a median 2% above those of a method in VASP, whose static constant erred by about 25% against measured oxides. That one was 1.6 to 1.8 times too high for five of nine films with much La or Zr, and only 0.4 to 0.6 of the four highest measured constants, those of Nb₂O₅, SrTa₂O₆, LaLuO₃ and a bismuth borate.", "electronic_dielectric_constant": 2.64, "static_dielectric_constant": 8.52, "mean_born_charges_e": {"Al": 2.8, "O": -1.76, "Si": 3.22}}, "run_times": ["r²SCAN+rVV10 relaxation, perturbation theory with a field and Allen–Feldman sums in our DFT code (96 atoms): 323 s on 16 vCPUs (AMD EPYC)."]}